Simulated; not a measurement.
{"formula": "HfZrO4", "space_group": "P-4m2", "property": "second-order optical susceptibility", "method": {"name": "r²SCAN perturbation theory to third order, for the electrons at low frequency with the ions held", "program": "The DFT code, with our own scripts for the figures over directions", "known_error": "In our tests on 17 crystals with gaps over 1.5 eV in r²SCAN, a main entry was typically 15% from the one measured with infrared light and at worst 3 times it, in NaNO₂, and small entries were far rougher."}, "notes": ["The response has local fields but no excitons, and keeps r²SCAN's own gap, which is about 4.9 eV on its k-mesh, though a mesh can miss the band edges.", "d is half of χ⁽²⁾, in Voigt's notation with x, y and z along a, b and c. Symmetry, and Kleinman's at low frequency, gives the entries that aren't listed, and all change sign in the inverted crystal.", "A powder's d is Kurtz and Perry's root mean square over orientations, which ignores phase matching. The largest d is a size, without its sign.", "Miller's ratio is the powder's d over the cube of the mean linear susceptibility.", "A direction in square brackets is a lattice vector's.", "The values leave out spin–orbit coupling.", "The remaining notes are on the crystal's structure and ground state.", "The gap in r²SCAN is typically 20 to 30% too narrow, by our tests."], "values": {"powder_d_pm_per_V": 0.86, "largest_d_with_pump_and_harmonic_polarised_alike_pm_per_V": 1.17, "light_polarised_for_that_d": "along [201]", "d_pm_per_V": {"d31": 1.01}, "refractive_indices_for_light_polarised": {"across c": 2.253, "along c": 2.133}, "miller_ratio_pm_per_V": 0.014}, "structure": {"cell": {"a": 3.589, "c": 5.215}, "sites": [["Hf", "1a", 0, 0, 0], ["Zr", "1c", 0.5, 0.5, 0.5], ["O", "2g", 0, 0.5, 0.1951], ["O", "2g", 0, 0.5, 0.6979]], "relaxed_in": "r²SCAN", "starting_structure": "an ordered model of a disordered alloy, made by putting other elements into a structure from the Materials Project or the Crystallography Open Database and relaxing it with the learned potential PET-OMat"}, "ground_state": {"method": "r²SCAN", "program": "dft", "energy_above_hull_meV_per_atom": 38, "magnetic_order": "none"}, "run_times": {"this_property": ["r²SCAN DFPT Raman tensors and χ⁽²⁾ with their ground state (6 atoms, 75 k-points, 144-point k-mesh for the density and further k-points of its own for the field's response): 4 s on one H100 GPU."]}}